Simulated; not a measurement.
{"formula": "Fe2Ni8As", "space_group": "C2/m", "property": "magnetocrystalline anisotropy and orbital moments", "method": {"name": "r²SCAN with spin–orbit coupling, in the projected form, by second variation, summed by tetrahedra", "program": "dft", "known_error": "On 20 ferromagnetic metals in our tests, given their measured structures and orders, it had the measured easy direction for 16 and the anisotropy constant within a factor of two for 10, but another order can reverse its sign. r²SCAN has no unique form for spins that can tilt. On 60 random magnets with small cells, in the DFT code but with smearing, older PAW data and coarser k-meshes, the spin–orbit part in its multicollinear form, which we trust less, differed from the projected form's by a median of 21%, and had the other sign for 6. In the projected form, second variation came within 10% of self-consistent runs for 56 of the 58 of those that had both."}, "notes": ["The anisotropy field is 2K/M, the magnetic hardness is √(K/μ₀M²), and the bound on the energy product is for a coercivity as large as that field.", "The anisotropy is for 0 K, and includes the dipolar energy. We haven't tested the orbital moments against measurements.", "An element's sites are numbered as they come in the structure.", "The remaining notes are on the crystal's structure and ground state.", "r²SCAN puts the magnetic metals Cr, Fe and Co too low in energy beside many of their compounds, so one that has been made can seem unstable, most of all where that element is among its competing phases.", "r²SCAN can give a metal moments that are too large, or that the real one lacks, and can choose the wrong order."], "structure": {"cell": {"a": 12.693, "b": 3.571, "c": 5.569, "beta": 105.09}, "sites": [["Fe", "4i", 0.2763, 0, 0.3547], ["Ni", "4i", 0.0923, 0, 0.4542], ["Ni", "4i", 0.1806, 0, 0.9108], ["Ni", "4i", 0.3573, 0, 0.8093], ["Ni", "4i", 0.455, 0, 0.2758], ["As", "2a", 0, 0, 0]], "relaxed_in": "r²SCAN", "starting_structure": "a calculated one from the Alexandria database"}, "values": {"anisotropy_constant_MJ_per_m3": 0.13, "anisotropy_energy_meV_per_magnetic_atom": 0.0096, "easy_axis": "b", "hard_axis": "[0.85 0 1]", "direction_is_clear_of_the_k_point_error": true, "anisotropy_field_T": 0.31, "magnetic_hardness_parameter": 0.39, "bound_on_the_energy_product_kJ_per_m3": 177, "spin_magnetisation_T": 1.03, "orbital_moments_μB": {"spins along b": {"Fe": 0.053, "Ni1": 0.039, "Ni2": 0.035, "Ni3": 0.036, "Ni4": 0.035}, "spins along [−0.13 0 1]": {"Fe": 0.053, "Ni1": 0.042, "Ni2": 0.045, "Ni3": 0.031, "Ni4": 0.039}}}, "ground_state": {"method": "r²SCAN", "program": "dft", "energy_above_hull_meV_per_atom": 82, "magnetic_order": "ferromagnetic"}, "notes_on_the_results": {"notes": ["Spin–orbit coupling is added to the collinear state by second variation. In r²SCAN the spin moments within atomic spheres are Fe 3.10, Ni1 0.71, Ni2 0.68, Ni3 0.63, Ni4 0.58 μB. The magnetic atoms are taken to be those of Fe, Ni1, Ni2, Ni3 and Ni4.", "The easiest direction is b. Spins along [−0.13 0 1] cost 0.0096 meV per magnetic atom more, and along [0.85 0 1], the hardest, 0.0335. The barrier between the first two is K = 0.126 MJ/m³, to within about 0.033 from the k-points and how they are summed.", "In meV per magnetic atom, the energy along [−0.13 0 1] less that along b is made of +0.0083 from spin–orbit coupling in second variation with smearing, −0.0011 from removing the smearing and +0.0024 from the dipolar fields between the atoms (without a sample's shape). Half the change in each element's spin–orbit energy is Fe +0.0063, Ni +0.0044, As −0.0011. That splits what two elements cause together equally between them, and would add up to the first part if second order were exact.", "Orbital moments are means over a site's atoms, projected on orthogonalised (Löwdin) atomic orbitals, in second variation, and positive where parallel to the atom's spin.", "The dipolar part is summed over the spin density of the run without spin–orbit coupling. It leaves out each atom's field on itself, taking an atom to be all the points that lie nearest to it.", "In its projected form, r²SCAN sees the spin density only along the direction that is being tested, so a tilt of the spins away from that direction has no exchange field.", "The finest k-mesh has 2,688 points. The directions' energies are summed on it by tetrahedra, which have no smearing but converge more slowly with the k-mesh. The density, the spin and orbital moments and the elements' shares have a Gaussian smearing of 0.1 eV. The PAW data and the cutoff, of 561 eV, are the defaults of the DFT code."]}, "run_times": {"this_property": ["r²SCAN single point (11 atoms, 336 k-points, spin-polarised): 19 s on 8 vCPUs (Intel Xeon).", "NumPy and SciPy, dipolar sum over the spin density: 3 s on 8 vCPUs (Intel Xeon).", "r²SCAN single point with force-theorem magnetic anisotropy, continued from the converged state (11 atoms, 336 k-points, 2,688-point k-mesh for the non-self-consistent bands, spin-polarised): 4.2 min on 8 vCPUs (Intel Xeon).", "Together these used 36 vCPU-minutes."]}}